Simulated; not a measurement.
{"formula": "Ti2MoPt", "space_group": "P4/mmm", "property": "Bader charges", "method": {"name": "r²SCAN, with Bader's analysis of the density", "program": "our DFT code", "known_error": "In our tests on over 100 crystals, our DFT code's and VASP's mean charges of an element differed by 0.01 e in the median, and by about 0.3 e at most, in perchlorates, where our DFT code's match a calculation with all the electrons."}, "notes": ["A Bader charge is not an oxidation state: in a salt it's usually smaller, and in an alloy it also counts how the atoms share the space.", "Our own script averages the atoms' charges, and gives any maximum of the density on a bond between two like atoms of a non-metal or metalloid to those atoms.", "Electrons between the atoms, as in an electride, count as an atom's unless the density has a maximum there.", "The values leave out spin–orbit coupling."], "values": {"mean_charges_e": {"Ti": 1.34, "Mo": -0.71, "Pt": -1.97}, "mean_basin_volumes_Å3": {"Ti": 9.7, "Mo": 19.3, "Pt": 23.0}}, "structure": {"cell": {"a": 4.385, "c": 3.212}, "sites": [["Ti", "2e", 0, 0.5, 0.5], ["Mo", "1a", 0, 0, 0], ["Pt", "1c", 0.5, 0.5, 0]], "relaxed_in": "r²SCAN", "starting_structure": "a calculated one from the Open Quantum Materials Database"}, "ground_state": {"method": "r²SCAN", "program": "our DFT code", "energy_above_hull_meV_per_atom": 30, "magnetic_order": "none"}, "notes_on_the_results": {"notes": ["The remaining notes are on the crystal's structure and ground state.", "The crystal lies 30 meV per atom above another structure of this formula, one from the Materials Project in space group Fm-3m."]}, "run_times": {"this_property": ["Our DFT code, r²SCAN single point with Bader charges (4 atoms, 3,328 k-points): 19 s on 4 vCPUs (AMD EPYC)."]}}